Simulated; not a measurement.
{"formula": "AlN", "space_group": "P6_3mc", "property": "point defect", "of": {"defect": "interstitial Pd"}, "method": {"name": "r²SCAN supercell at one k-point, searched from several starting structures in PBEsol, corrected for its size, and set against HSE06's band edges, with the energies of the states that are stable or nearly so from a larger supercell of 156 atoms", "program": "VASP 6.6.1, with our DFT code for the band edges and the permittivity, and pydefect 0.10.1 for the correction", "known_error": "Twenty-nine levels of Ti to Cu, nearly all in tetrahedral semiconductors, were 0.2 eV from measured ones on average, but both in gaps of over 3.5 eV were 0.8 too high; formation energies were 0.5 eV off for Schottky and Frenkel pairs, nearly all in halides, and a like calculation of neutral oxygen vacancies was 0.8 eV off; those tests had no larger supercell and no 4d or 5d guest."}, "notes": ["Charges from +4 to −4 were calculated, in a supercell of 64 atoms whose images lie 9.6 Å apart. There, at one mean-value k-point, away from Γ, VASP relaxed 25 defect structures with PBEsol, and then, with r²SCAN, the best at each charge that the defect held. A relaxation stops, often at its first step in the second functional, once it is predicted to gain under 4 meV more in the first or 8 meV in the second, and that gain is counted. One that runs out of steps may have up to 50 meV left. The size correction (after Kumagai and Oba) uses a static permittivity of 7.7 to 9.1 by axis.", "N₂ is taken as no richer than at 1000 K and 1 bar, and all else is at 0 K.", "The remaining notes are on the crystal's structure and ground state.", "The gap in r²SCAN is typically 20 to 30% too narrow, by our tests."], "caution": "Some of these results are doubtful; see the notes after them.", "structure": {"cell": {"a": 3.107, "c": 4.979}, "sites": [["Al", "2b", "1/3", "2/3", 0], ["N", "2b", "1/3", "2/3", 0.3816]], "relaxed_in": "r²SCAN", "starting_structure": "a measured one from the Crystallography Open Database"}, "values": {"host_band_gap_eV": 5.6, "stable_charges": null, "transition_levels": [{"charges": "+4/+3", "above_valence_band_eV": 0.11, "below_conduction_band_eV": 5.49}, {"charges": "+3/+2", "above_valence_band_eV": 0.5, "below_conduction_band_eV": 5.1}, {"charges": "+2/+1", "above_valence_band_eV": 1.52, "below_conduction_band_eV": 4.08}, {"charges": "+1/0", "above_valence_band_eV": null, "below_conduction_band_eV": null}, {"charges": "0/-1", "above_valence_band_eV": null, "below_conduction_band_eV": null}], "formation_energy_with_fermi_level_at_valence_band_top_eV": {"+4": 3.08, "+3": 3.19, "+2": 3.69, "+1": 5.21, "0": null, "-1": 12.85, "-2": 18.62, "-3": 24.87}, "formation_energy_with_fermi_level_in_mid_gap_eV": null, "growth_for_these_energies": {"favours_the_defect": "most", "chemical_potentials_from_elements_at_0_K_eV": {"Pd": -0.13}, "in_equilibrium_with": ["N₂ gas at 1000 K and 1 bar", "solid Pd₁₃Al₅ (structure by analogy)"]}, "unpaired_electrons": {"+4": 0, "+3": 1, "+2": 2, "+1": 1, "0": 0, "-1": 1}}, "ground_state": {"method": "r²SCAN", "program": "our DFT code", "energy_above_hull_meV_per_atom": 0, "magnetic_order": "none"}, "notes_on_the_results": {"notes": ["Aligned by the mean electrostatic potential, HSE06's valence-band top lies 0.67 eV below r²SCAN's, and its conduction-band bottom 0.02 eV above r²SCAN's, whose gap is 4.91 eV with the supercell's settings. Unless it is said below, a deep level stays put while those edges move, so its depth changes by that edge's shift.", "With r²SCAN, VASP also relaxed the states that are stable or nearly so in a larger supercell, of 156 atoms whose images lie 12.3 Å apart, and corrected them likewise. That changed their energies by −0.29 eV at +4, −0.08 eV at +3, −0.03 eV at +2, +0.24 eV at +1, −0.50 eV at 0, +0.34 eV at −1 and +0.41 eV at −2. The results include those changes, while the structures, the relaxation that follows a capture and any other state's energy are the first cell's. Counting from the valence-band top, the first cell alone gave (+3/+2) at 0.45 eV; (+2/+1) at 1.25 eV; (+1/0) at 3.27 eV; (0/−1) at 4.27 eV. Not all of that is settled. A still larger cell might move (+4/+3), (+2/+1), (+1/0) and (0/−1) by up to as much again, either way.", "At a charge of +2, with two unpaired electrons and 51% of the atoms' spin on one Pd, it has 5 N at 2.10 to 2.32 Å and 5 Al at 2.30 to 2.55 Å, and one Al atom has moved 1.0 Å away from it. At a charge of +1, with one unpaired electron and 57% of the atoms' spin on one Pd, it has 4 N at 2.10 to 2.48 Å and 5 Al at 2.20 to 2.53 Å, and one Al atom has moved 1.1 Å away from it. At a charge of +3, with one unpaired electron and 71% of the atoms' spin on one Pd and one N, it has 6 N at 2.14 to 2.56 Å and 5 Al at 2.33 to 2.61 Å, and one Al atom has moved 0.9 Å away from it. At a charge of +4, it has 6 N at 2.07 to 2.32 Å and 3 Al at 2.32 to 2.40 Å, and one Al atom has moved 0.9 Å away from it. At a charge of 0, it has 3 N at 2.05 to 2.15 Å and 6 Al at 2.17 to 2.48 Å.", "At a charge of −2 it or the atoms near it can rearrange, but the best such structure that was found misses being stable by 0.17 eV where it comes nearest: it has 1 N at 2.07 Å and 5 Al at 2.17 to 2.47 Å, and one N atom has moved 1.0 Å away from it.", "From its element at 0 K, whatever else that would form, it costs 0.13 eV less.", "The following capture's numbers are only for information, and aren't settled, since the energy of one of its two charges isn't. At a charge of +1 the defect can capture an electron from the conduction-band bottom, which frees 3.07 eV. Its luminescence isn't settled, since with the atoms held the charge of 0 came out below its relaxed state, so these numbers are only for information. The relaxation is −0.90 eV within the cell, and −0.65 eV with the correction for its size, which would put the emission's peak at 3.72 eV.", "Where Pd has a partly filled d or f shell, its levels are less sure, since r²SCAN misplaces such a shell. That near the valence-band top, and at so high a charge, (+4/+3) may not lie in the gap at all, given the error of the correction for the cell's size.", "At a charge of 0 the search missed a lower structure, that of the next charge, so its energy and levels aren't settled. That charge may be the lowest in mid-gap, so the energy there isn't settled.", "These numbers aren't settled, and are only for information. The charges that came out stable are +4, +3, +2, +1, 0 and −1. With the Fermi level at the valence-band top, the formation energy came out at 7.74 eV at a charge of 0. Counted from the valence-band top, the runs put the level (+1/0) at 2.53 eV and the level (0/−1) at 5.11 eV. In mid-gap the formation energy came out at 7.74 eV.", "With the Fermi level at the valence-band top, the formation energy is 31.16 eV at a charge of −4. By these runs that charge is never stable, and in a larger cell the defect may not keep it.", "The size correction reaches 5.3 eV in the first supercell, so the energy at a charge of +4, +3 and +2 is less sure. The level (+4/+3) lies inside r²SCAN's own valence band, and would leave the gap if it moved with that edge to HSE06's. The level (+3/+2) lies inside r²SCAN's own valence band, and would leave the gap if it moved with that edge to HSE06's. Its structure at a charge of −1 isn't described here, and may differ by bonds that are broken or made. Each charge's spin was chosen at a k-point that splits degenerate levels, and in PBEsol unless another came close there, so a higher one may be the true one. Only its likeliest places were calculated, so a lower one may have been missed. At a charge of 0 the larger supercell changed the energy by far more than is usual, so the two cells may have relaxed to different structures, and the energies and levels there are less sure. Only the nearest neighbours are listed, so longer bonds may be left out. HSE06 often makes so wide a gap too narrow, by a few tenths of an eV or, in the widest, by over 2 eV, so levels may lie further from one edge or both than is given, and one just inside the true gap may be missed. The edges' error also passes into the formation energies of charged states, and of those with a shallow or localised carrier.", "This defect has no settled list of stable charges in r²SCAN, HSE06 or DD-RSH-CAM, so the functionals aren't compared on those, or on whether it has donor or acceptor levels. Of the levels that can be compared, (+2/+1) differs most: r²SCAN, HSE06 and DD-RSH-CAM put it 27%, 24% and 30% of the way up their gaps, and differ by 6% of the gap. Levels that aren't settled in r²SCAN, HSE06 or DD-RSH-CAM are left out of this comparison, and the functionals may differ more on those. These results aren't independent: each hybrid starts from r²SCAN's structures and spins and tries no other charge, and r²SCAN takes HSE06's band edges.", "Across a series of dopants between the atoms in this crystal, r²SCAN, HSE06 and DD-RSH-CAM mostly agree on the trend of the levels that all three give as values. Among 12 dopants, 110 pairs of those levels have the same charges and lie at least 5% of the gap apart in some functional, and all three put 99 of these pairs in the same order. That leaves out any level that one of them doesn't settle, on which they may agree less. On whether a dopant can turn positive, negative, both or neither anywhere in the gap, they agree for 7 of the 10 whose stable charges all three give.", "The remaining notes are on the crystal's structure and ground state.", "Only estimates put some other structures of this formula higher, so one may still be lower. They rest partly on a stored DFT result in our DFT code's r²SCAN, and partly on structures that a learned potential relaxed, and DFT didn't."]}, "run_times": {"this_property": ["Our DFT code, r²SCAN single point (4 atoms, 320 k-points): 4 s on 4 vCPUs (AMD EPYC).", "Our DFT code, HSE06 single point (4 atoms, 144 k-points): 3 s on 16 vCPUs (AMD EPYC).", "Our DFT code, r²SCAN single point with band energies (4 atoms, 600 k-points, bands at 4 k-points): 4 s on 4 vCPUs (AMD EPYC).", "Our DFT code, r²SCAN DFPT Γ-point phonons, permittivity and Born charges with their ground state (4 atoms, 320 k-points, further k-points of its own for the field's response): 8 s on 4 vCPUs (Intel Xeon).", "pydefect, finite-size charge corrections, 38 runs: 2 to 3 s each on 4 vCPUs, summing to 78 s.", "Its runs, timed or not, include those on the perfect crystal, and any on an element, but not those behind its hull of competing phases."]}}